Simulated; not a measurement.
{"formula": "Na4Au2BiSb", "space_group": "Amm2", "property": "band gap", "method": {"name": "HSE06, without phonons or spin–orbit coupling, but for the values that name the coupling", "program": "dft", "known_error": "In our tests on 56 compounds of Tl, Pb or Bi, HSE06 without spin–orbit coupling missed the measured gap by 0.5 eV on average, and was usually too wide."}, "notes": ["The change that spin–orbit coupling makes to the gap is from HSE06 made self-consistent with it.", "In our tests on 16 gaps under 4 eV, HSE06 with the coupling was 0.2 eV narrower than measured on average, and it can be 1 eV narrower in an ionic crystal.", "Coordinates of k are in the reciprocal axes of the conventional cell.", "The remaining notes are on the crystal's structure and ground state.", "The ground state's two gaps alone don't show whether spin–orbit coupling has inverted the bands."], "caution": "Some of these results are doubtful; see the notes after them.", "structure": {"cell": {"a": 5.835, "b": 9.261, "c": 7.58}, "sites": [["Na", "4d", 0, 0.1777, 0], ["Na", "4e", 0.5, 0.1807, 0.3353], ["Au", "4c", 0.2495, 0, 0.6772], ["Bi", "2a", 0, 0, 0.3671], ["Sb", "2b", 0.5, 0, 0.9729]], "relaxed_in": "r²SCAN+rVV10", "starting_structure": "a calculated one from the Open Quantum Materials Database"}, "values": {"band_gap_eV": 0.67, "gap_type": "indirect, but nearly direct", "valence_top_at": "zone-boundary point k = (0, 1, 0)", "conduction_bottom_at": "Γ", "least_direct_gap_eV": 0.7, "least_direct_gap_at": "zone-boundary point k = (0, 1, 0)", "band_gap_with_spin_orbit_eV": 0.44, "gap_type_with_spin_orbit": "indirect", "least_direct_gap_with_spin_orbit_eV": 0.47}, "ground_state": {"method": "r²SCAN+rVV10", "program": "dft", "energy_above_hull_meV_per_atom": 2, "band_gap_eV": 0.53, "band_gap_with_spin_orbit_eV": 0.29, "magnetic_order": "none"}, "notes_on_the_results": {"notes": ["In so narrow a gap the coupling may have inverted the bands, which this calculation doesn't check."]}, "run_times": {"this_property": ["HSE06 single point with band energies, 2 runs (8 atoms, bands at 7 k-points): 15 s (54 k-points) and 25 s (105 k-points) on 16 vCPUs (Intel Xeon).", "HSE06+SOC single point with band energies, 2 runs (8 atoms, 54 k-points): 2.6 min (bands at 4 k-points) and 3.5 min (bands at 1 k-point) on 16 vCPUs (Intel Xeon).", "Together these used 1.8 vCPU-hours."]}}